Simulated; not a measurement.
{"formula": "Tl2Mo7O22", "space_group": "C2/c", "property": "refractive index and optical absorption", "method": {"name": "r²SCAN by independent particles, moved to HSE06's gap, without excitons, local fields, phonons or spin–orbit coupling", "program": "dft", "known_error": "In our tests on 54 crystals with direct gaps over 1.2 eV, it missed the refractive index measured below the gap by 3% on average, while Abbe numbers were about a quarter too high, and absorption near the edge was often only half the measured."}, "notes": ["If p, d or f levels of Tl form a band edge, spin–orbit coupling mixes them, which can brighten a weak or forbidden transition, though not one that parity forbids, and can shrink the spread between polarisations.", "The onsets share the error of HSE06's gap. In our tests on 25 oxides of early transition metals to which it gave 2 to 4 eV, HSE06 missed the measured gap, mostly an edge of absorption, by 0.4 eV on average, and was usually too wide.", "Coordinates of k are in the reciprocal axes of the conventional cell.", "The remaining notes are on the crystal's structure and ground state.", "The gap in r²SCAN is typically 20 to 30% too narrow, by our tests."], "values": {"refractive_index_at_long_wavelengths": 2.19, "electronic_permittivity": 4.8, "refractive_index_at_589_nm": 2.28, "refractive_index_at_589_nm_by_polarisation": {"along b": 2.24, "at 10° from a": 2.25, "nearly perpendicular to the ab plane": 2.34}, "birefringence_at_long_wavelengths": 0.093, "birefringence_at_589_nm": 0.104, "abbe_number": 19, "onset_of_direct_absorption_at_1_per_μm_eV": 3.89, "onset_above_band_gap_eV": 0.16, "onset_of_direct_absorption_at_10_per_μm_eV": 4.52, "direct_absorption_at_589_nm_per_μm": 0, "efficiency_of_an_ideal_solar_cell_0.5_μm_thick_by_direct_absorption_percent": 0.1}, "structure": {"cell": {"a": 20.966, "b": 5.515, "c": 18.956, "beta": 121.82}, "sites": [["Tl", "8f", 0.1398, 0.2247, 0.1651], ["Mo", "4e", 0, 0.1173, 0.25], ["Mo", "8f", 0.0343, 0.2449, 0.9069], ["Mo", "8f", 0.1655, 0.3563, 0.8614], ["Mo", "8f", 0.1848, 0.3087, 0.5252], ["O", "8f", 0.0204, 0.0177, 0.1658], ["O", "8f", 0.0344, 0.2073, 0.9962], ["O", "8f", 0.0272, 0.4763, 0.6406], ["O", "8f", 0.0753, 0.1996, 0.82], ["O", "8f", 0.0761, 0.3071, 0.3025], ["O", "8f", 0.1246, 0.0771, 0.4697], ["O", "8f", 0.1301, 0.4229, 0.954], ["O", "8f", 0.1745, 0.341, 0.6079], ["O", "8f", 0.1771, 0.4045, 0.7802], ["O", "8f", 0.2222, 0.3622, 0.432], ["O", "8f", 0.2296, 0.1284, 0.9162]], "relaxed_in": "r²SCAN", "starting_structure": "a calculated one from the Materials Project"}, "ground_state": {"method": "r²SCAN", "program": "dft", "energy_above_hull_meV_per_atom": 12, "magnetic_order": "none"}, "notes_on_the_results": {"notes": ["Every transition is moved up by 0.76 eV, which makes the least direct gap 3.79 eV, as in HSE06. The band gap in HSE06 is 3.73 eV, and without phonons nothing is absorbed between the two.", "The transition across r²SCAN's least direct gap, at the zone-boundary point k = (1, 0, 0), is weak: its Kane energy 2|p|²/m is 0.01 eV, as a mean over polarisations. The first transition at that point whose mean Kane energy is 1 eV or more lies 1.11 eV higher.", "Some polarisation reaches 1 per μm at 3.87 eV, and at 4.08 eV all of them do, a spread of 0.20 eV. The first polarisation lies at 9° from a and the last at 22° from a, 31° apart.", "Up to 11 eV, the mean ε₂, smoothed by 0.1 eV, has peaks of 8.7 at 5.6 eV and 5.7 at 8.8 eV."]}, "run_times": {"this_property": ["HSE06 single point with band energies (62 atoms, 5 k-points, bands at 6 k-points): 68 s on 32 vCPUs (Intel Xeon).", "r²SCAN single point with independent-particle optics (62 atoms, 20 k-points, 10-point k-mesh for the optics, 520 bands, k·p interpolation between the k-points): 3.1 min on 16 vCPUs (Intel Xeon).", "r²SCAN single point with independent-particle optics (62 atoms, 20 k-points, 1 k-point for the optics, 169 empty bands): 96 s on 16 vCPUs (Intel Xeon).", "Together these used 1.9 vCPU-hours."]}}